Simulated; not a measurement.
{"formula": "YPd4In6", "space_group": "I-42m", "property": "electric field gradients and quadrupole couplings", "method": {"name": "r²SCAN", "program": "our DFT code", "known_error": "In our tests on 74 crystals, 83 quadrupole couplings of various elements lay typically 10% from the measured ones, and within 25% four times in five, though small ones can be far off."}, "notes": ["The gradients are for atoms at rest. Vzz is the tensor's principal value of largest size. A coupling is the size of eQVzz/h, for the isotope's tabulated quadrupole moment Q (Stone, IAEA, INDC(NDS)-0833, 2021). A site's number counts its element's sites in the structure's order.", "Spin–orbit coupling is left out, which can move the gradients at and beside In. In our tests it moved some heavy elements' by next to nothing, and Bi's in Bi₂Se₃ by over half.", "The gradient at Pd is what is left of large parts that cancel. In our repeats of gradients over 0.3 × 10²¹ V/m² that passed our other checks, our DFT code's and VASP's sizes differed by over a quarter at 3 of 36 sites of Pd and 12 of 55 of Pt."], "caution": "Some of these results are doubtful; see the notes after them.", "values": {"sites": {"Y": {"Vzz_1e21_V_per_m2": 6.61, "asymmetry": 0.0}, "Pd": {"Vzz_1e21_V_per_m2": -4.14, "asymmetry": 0.97, "isotope": "105Pd", "quadrupole_coupling_size_MHz": 66.1, "highest_NQR_line_MHz": 17.6}, "In1": {"Vzz_1e21_V_per_m2": 23.6, "asymmetry": 0.95, "Vzz_axis": "along c", "isotope": "115In", "quadrupole_coupling_size_MHz": 441, "highest_NQR_line_MHz": 67.8}, "In2": {"Vzz_1e21_V_per_m2": -20.7, "asymmetry": 0.24, "Vzz_axis": "towards a neighbouring Pd", "isotope": "115In", "quadrupole_coupling_size_MHz": 386, "highest_NQR_line_MHz": 64.0}}}, "structure": {"cell": {"a": 6.967, "c": 9.902}, "sites": [["Y", "2a", 0, 0, 0], ["Pd", "8i", 0.1812, 0.1812, 0.4279], ["In", "4c", 0, 0.5, 0], ["In", "8i", 0.169, 0.169, 0.7072]], "relaxed_in": "r²SCAN", "starting_structure": "a guess, made by putting other elements into a known structure and scaling its cell"}, "ground_state": {"method": "r²SCAN", "program": "our DFT code", "energy_above_hull_meV_per_atom": 53, "magnetic_order": "none"}, "notes_on_the_results": {"notes": ["By Löwdin's projections, In1's p orbital along the axis of Vzz holds 0.48 electrons, and the two across it 0.79 each on average; In2's p orbital along the axis of Vzz holds 0.85 electrons, and the two across it 0.59 each on average. These counts move charge from anions to cations, so they compare only between sites with like neighbours, and to about 0.03 electron. In our tests such counts followed large changes of a gradient, but not always those of about 10%.", "At Y and Pd, a coarser mesh of k-points may change the gradient by up to a quarter, or by 0.04 × 10²¹ V/m² where it is small.", "Where the asymmetry is near 1, Vzz's sign and axis say little."]}, "run_times": {"this_property": ["Our DFT code, r²SCAN single point with electric field gradients (11 atoms, 9×9×9 k-mesh): 17 s on 16 vCPUs (AMD EPYC).", "Our DFT code, r²SCAN single point with electric field gradients (11 atoms, 7×7×7 k-mesh): 35 s on 4 vCPUs (Intel Xeon).", "Our DFT code, r²SCAN single point (11 atoms, 7×7×7 k-mesh): 49 s on 4 vCPUs (Intel Xeon).", "Together these used 10 vCPU-minutes."]}}